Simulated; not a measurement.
{"formula": "Ba2ZnGa", "space_group": "R3m", "property": "one free layer's structure and bands, and the energy to peel it off the crystal", "method": {"name": "r²SCAN+rVV10", "program": "dft", "known_error": "Layers with moments or a Hubbard U are all but untested against measurement, and in our tests of r²SCAN+rVV10 on others its exfoliation energies lay within the wide scatter of measurements for three crystals and 35% under the one measurement for a fourth, and of gapless layers only graphene has been compared, whose work function it put 0.3 eV too low."}, "notes": ["Energies are for each Å² that the layer has in the crystal.", "The layer's values leave out spin–orbit coupling.", "The free layer keeps the order of spins that it has within the crystal, and no other was tried.", "r²SCAN can give a metal moments that the real one lacks, so the layer's may be false, and so may the bands that it has with them.", "The layer was relaxed with about 14 Å of vacuum between its images, keeping its symmetry, and wasn't tested for distortions or unstable vibrations. Its cell is converged to about 0.3% by its stress, with any steps made between relaxations in fixed cells.", "The space group and the ground state are the bulk crystal's, as are the sizes of the errors in the later notes, though their warnings about the method hold for the layer too."], "caution": "Some of these results are doubtful; see the notes after them.", "values": {"exfoliation_energy_meV_per_Å2": 34.7, "exfoliation_energy_meV_per_atom": 155, "layer_band_gap_eV": 0.0, "layer_states_at_fermi_level_per_eV_per_atom": 0.84, "layer_work_function_eV": 2.48, "layer_magnetic_order": "ferromagnetic", "layer_net_moment_μB_per_formula_unit": 0.54, "layer_thickness_between_outermost_nuclei_Å": 4.21, "layer_strain_when_freed_percent": 1.8, "layer_spacing_in_the_crystal_Å": 8.66, "shortest_contact_between_layers_Å": 4.96}, "structure": {"free_layer": {"layer_group_in_its_standard_setting": "p-6m2", "cell": {"a": 4.627, "b": 4.627, "gamma": 120.0}, "columns": ["element", "x", "y", "height_Å"], "atoms": [["Ba", 0.0, 0.0, -2.107], ["Ba", 0.0, 0.0, 2.107], ["Zn", 0.3333, 0.6667, 0.0], ["Ga", 0.6667, 0.3333, 0.0]], "relaxed_in": "r²SCAN+rVV10"}, "bulk_crystal": {"cell": {"a": 4.544, "c": 25.973}, "sites": [["Ba", "3a", 0, 0, 0], ["Ba", "3a", 0, 0, 0.1712], ["Zn", "3a", 0, 0, 0.4192], ["Ga", "3a", 0, 0, 0.7528]], "relaxed_in": "r²SCAN+rVV10", "starting_structure": "a calculated one from the Alexandria database"}}, "ground_state": {"method": "r²SCAN+rVV10", "program": "dft", "energy_above_hull_meV_per_atom": 21, "magnetic_order": "ferromagnetic", "kind_of_order_is_decided_in_this_method": false}, "notes_on_the_results": {"notes": ["Those differ slightly, which adds to the error of any difference between the runs, and can by itself fail a check.", "The shortest contact between the crystal's layers is Ba–Ba, which may be partly a chemical bond, unlike those in the van der Waals crystals of our tests.", "The remaining notes are on the crystal's structure and ground state.", "Another structure of this formula, one from Alexandria in space group P2_1/m, lies 15 meV per atom below the crystal.", "The magnetic order is undecided, since a rougher run with opposed spins, which are slight within the atomic spheres, ended near or below parallel spins and wasn't followed up. DFT often gives a metal weak moments that the real one lacks, so this one's may not be real."]}, "run_times": {"this_property": ["r²SCAN+rVV10 single point, 2 runs (4 atoms, 1,152 k-points, spin-polarised): 39 to 79 s each on 16 vCPUs (AMD EPYC).", "r²SCAN+rVV10 single point, 2 runs (4 atoms, 144 k-points, spin-polarised, cell with vacuum): 90 s to 2.0 min each on 4 vCPUs (AMD EPYC).", "r²SCAN+rVV10 relaxation in a fixed cell, 4 runs (4 atoms, 144 k-points, spin-polarised, cell with vacuum): from 56 s (3 steps) to 1.7 min (4 steps) on 16 vCPUs (AMD EPYC), summing to 5.2 min.", "r²SCAN+rVV10 single point with band energies (4 atoms, 144 k-points, bands at 78 k-points, spin-polarised, cell with vacuum): 48 s on 16 vCPUs (AMD EPYC).", "Together these used 2.4 vCPU-hours."]}}